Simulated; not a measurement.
{"formula": "Sr2Ag2SeSF2", "space_group": "P4mm", "property": "refractive index and optical absorption", "method": {"name": "r²SCAN by independent particles, moved to HSE06's gap, without excitons, local fields, phonons or spin–orbit coupling", "program": "dft", "known_error": "In our tests on 54 crystals with direct gaps over 1.2 eV, it missed the refractive index measured below the gap by 3% on average, while Abbe numbers were about a quarter too high, and absorption near the edge was often only half the measured."}, "notes": ["The onsets share the error of HSE06's gap. In our tests on 80 compounds of Cu or Ag, HSE06 missed the measured gap by 0.35 eV on average, and was usually too narrow.", "The remaining notes are on the crystal's structure and ground state.", "r²SCAN puts Cu's and Ag's filled d levels too high, so such a compound's gap is typically 0.6 to 1.1 eV too narrow, and can close."], "structure": {"cell": {"a": 4.113, "c": 9.226}, "sites": [["Ag", "2c", 0.5, 0, 0], ["Sr", "1a", 0, 0, 0.3355], ["Sr", "1b", 0.5, 0.5, 0.6381], ["Se", "1a", 0, 0, 0.7975], ["S", "1b", 0.5, 0.5, 0.1881], ["F", "2c", 0.5, 0, 0.4876]], "relaxed_in": "r²SCAN", "starting_structure": "a calculated one from the Open Quantum Materials Database"}, "values": {"refractive_index_at_long_wavelengths": 2.25, "electronic_permittivity": 5.06, "refractive_index_at_589_nm": 2.44, "refractive_index_at_589_nm_by_polarisation": {"across c": 2.48, "along c": 2.37}, "birefringence_at_long_wavelengths": 0.009, "birefringence_at_589_nm": 0.111, "abbe_number": null, "onset_of_direct_absorption_at_1_per_μm_eV": 2.18, "onset_above_band_gap_eV": 0.03, "onset_of_direct_absorption_at_10_per_μm_eV": 3.79, "direct_absorption_at_589_nm_per_μm": 0, "efficiency_of_an_ideal_solar_cell_0.5_μm_thick_by_direct_absorption_percent": 18.1}, "ground_state": {"method": "r²SCAN", "program": "dft", "energy_above_hull_meV_per_atom": 1, "magnetic_order": "none"}, "notes_on_the_results": {"notes": ["Every transition is moved up by 0.56 eV, which makes the least direct gap 2.15 eV, as in HSE06. That is also its band gap.", "The transition across r²SCAN's least direct gap, at Γ, is allowed: its Kane energy 2|p|²/m is 2.00 eV, as a mean over polarisations (3.0 across c and 0.00 along c). That is summed over the 2 transitions within about 0.03 eV of the lowest.", "Some polarisation reaches 1 per μm at 2.17 eV, and at 3.15 eV all of them do, a spread of 0.98 eV. By axis, it is first reached at 2.17 eV across c and 3.15 eV along c.", "Up to 9 eV, the mean ε₂, smoothed, has peaks of 8.0 at 5.9 eV, 7.8 at 6.5 eV and 7.0 at 7.8 eV.", "The mean index rises by 0.1074 from 656 to 486 nm, for an Abbe number of 13.5, which doesn't count, since the crystal absorbs at or near those wavelengths.", "Sunlight (AM1.5G) offers 11.4 mA/cm² above the band gap of 2.15 eV, of which a film 500 nm thick on a mirror, with no reflection at its front, absorbs 10.6. With only the radiative loss of a perfect absorber with that gap, a film's efficiency would be 18.1%."]}, "run_times": {"this_property": ["HSE06 single point (8 atoms, 64 k-points): 11 s on 16 vCPUs (AMD EPYC).", "r²SCAN single point with independent-particle optics, 2 runs (8 atoms, 100 k-points): 11 s (1 k-point for the optics, 24 empty bands) and 1.8 min (41 empty bands) on 4 vCPUs (AMD EPYC).", "Together these used 11 vCPU-minutes."]}}